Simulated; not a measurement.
{"material": "La on CdZnTe₂(110)", "family": "semiconductors under one contact", "design": {"semiconductor": "CdZnTe2", "face": "(110)", "contact": "La"}, "name": "La on CdZnTe₂(110)", "semiconductor": "CdZnTe2", "semiconductor_face": "(110)", "contact": "La", "contact_structure": "fcc", "contact_space_group": "Fm-3m", "spin": "none, so any magnetic order is left out", "terminating_element": null, "segregated_element": null, "method": "Periodic cells of alternating semiconductor and contact, each with two interfaces and its own orientation of the contact, which takes the strain. The learned potential PET-MAD chose each cell's endings and arrangement. Our DFT code then relaxed all but the semiconductor's middle in r²SCAN (PAW, 480 eV). A barrier joins r²SCAN's Fermi level to the bulk's HSE06 band edges through the electrostatic potential in that middle, with spin–orbit coupling in the valence edge. It and the interface energy are means of the cell's two interfaces. The interface energy is against the bulk semiconductor and the strained contact, whose strain energy is the learned potential's, at the chemical potentials given, which are in the middle of any range that is left free, and against the pure element for any added atoms. That with no reservoir has each cell at the potentials that favour it least, of those that the two crystals allow with the difference between the two mixed elements held as given. A relaxation has settled once its forces are under 0.12 eV/Å and the next step promises under 0.03 eV, or once they are under 0.35 eV/Å and two steps have gained under 0.03 eV.", "check_against_measurements": {"summary": "The calculated electron barriers were compared with 84 published values, for cleanly laid metals and a few silicides on 16 semiconductors, and their difference between two semiconductors under one contact was 0.42 eV off (root mean square), or 0.38 eV without two partly finished cases. Diamond, SiC, GaN and ZnO were then set aside, as their barriers had been 0.6 to 1.2 eV off in separate checks of changing the contact, and on the other eleven it was 0.30 eV off, against 0.58 eV for predicting none, with barriers that were 0.16 eV too low on average, and nearly 0.4 eV on ZnS, ZnTe and CdTe. The difference between two contacts on one III–V crystal was worse than predicting none, and so was that between two nitrides or other such compounds on Si or Ge. On Ge, counting a later comparison, six of the seven contacts that were calculated under 0.35 eV measure 0.49 to 0.60. The ordered alloys, InAs, GaSb, AlSb, AlP, BP, BAs, BeTe, CdSe, the polar faces of CdS, compound contacts on any of these but Si and Ge, hole barriers, interface energies and the effect of changing the face are unchecked.", "properties": {"electron barrier": {"bar": "missed, with an error in a change of 0.42 eV, against a bar of 0.40 and 1.50 for predicting no change, once two partly finished cases are counted", "least_change_taken_as_resolved": "0.45 eV"}}, "failed": {"a barrier's change between two contacts on one III–V crystal": "an error in a change of 0.22 eV, against a bar of 0.40 and 0.17 for predicting no change", "a barrier's change between two nitrides or other such compounds on Si or Ge": "an error in a change of 0.36 eV, against a bar of 0.40 and 0.26 for predicting no change"}}, "notes": ["every interface is clean and at 0 K; the search lets the outer 3 to 4 Å of each crystal mix, which for a reactive metal can take up most or all of the contact, as that may be only 11 Å thick", "the search is short and can miss the lowest arrangement, and the barriers have no image lowering or band bending", "the k-mesh is shifted to leave out the zone's centre, so states at a band's very edge aren't sampled; a negative barrier means that the Fermi level lies in the band, and its size is rough", "VASP supplied the band edges' small steps from the k-mesh to the true extrema, and the spin–orbit shift", "the two mixed elements' chemical potentials differ as the energies of formation of CdTe and ZnTe do, or as nearly as the contact allows", "CdZnTe₂ is an ordered crystal, which stands for the alloy with equal parts", "a parent compound's calculated gap is 0.2 to 0.4 eV too narrow, so this crystal's is probably narrower than the real alloy's"], "caution": "Some of these results are doubtful; see the notes after them.", "electron_barrier_eV": 0.03, "hole_barrier_eV": 1.44, "hse06_band_gap_eV": 1.48, "interface_energy_J_per_m2": -3.42, "interface_energy_with_no_reservoir_J_per_m2": -2.87, "values_are": "means over the cells", "cells_without_a_result": 0, "barrier_standard_error_eV": 0.14, "barrier_standard_error_is": "from the 0.14 eV by which such a contact's cells usually scatter", "chemical_potentials_against_the_elements_eV": {"Cd": -0.56, "Zn": -0.56, "Te": -0.56, "La": 0.0}, "cells": [{"contact_face": "(110)", "contact_strains_percent": [-1.5, -2.4], "area_angstrom2": 57.0, "formula": "Cd12La20Te31Zn12", "electron_barrier_eV": 0.03, "hole_barrier_eV": 1.44, "interface_energy_J_per_m2": -3.42, "rough_electron_barriers_at_the_semiconductors_upper_and_lower_faces_from_the_field_in_its_middle_eV": [0.15, -0.08], "k_mesh": [4, 4, 1], "largest_force_eV_per_angstrom": 0.086, "relaxation_settled": true, "thickest_mixed_layer_angstrom": 5.8, "contact_atoms": 20, "contact_atoms_over_3.6_angstrom_from_the_semiconductors": 1, "structure_from_the_learned_potential": {"lattice_angstrom": [[0.0, 6.376, 0.0], [-8.936, 0.0, 0.0], [2.624, 2.864, 42.911]], "species": ["Te", "Cd", "La", "La", "Te", "Te", "La", "Te", "Te", "Zn", "La", "La", "Te", "Cd", "Te", "Te", "Zn", "Cd", "Zn", "Te", "Zn", "Te", "Te", "Cd", "Te", "Cd", "Zn", "Te", "Zn", "Te", "Te", "Cd", "Te", "Cd", "Zn", "Te", "Zn", "Te", "Te", "Cd", "Te", "Cd", "Zn", "Te", "Zn", "Te", "Te", "Cd", "Te", "Cd", "Zn", "Te", "Te", "Zn", "La", "Te", "Cd", "La", "Te", "Te", "La", "La", "Te", "La", "La", "Te", "La", "La", "La", "La", "La", "La", "La", "La", "La"], "cartesian_positions_angstrom": [[-7.657, 4.366, -18.589], [-2.346, 1.123, -18.774], [-4.906, 6.33, -17.149], [-1.412, 4.815, -16.721], [-4.149, 3.201, -16.503], [-7.886, 0.368, -15.818], [-7.082, 3.421, -15.39], [-3.127, 0.204, -14.407], [-0.736, 3.552, -13.743], [-6.002, 5.704, -13.6], [-3.782, 3.526, -13.232], [-0.3, 0.325, -12.83], [-6.357, 1.808, -12.381], [-3.438, 0.866, -11.301], [-4.339, 4.809, -10.015], [-0.238, 4.838, -10.054], [-2.291, 2.981, -10.089], [-6.813, 3.324, -9.933], [-4.424, 0.037, -7.748], [-6.714, 1.425, -7.867], [-8.975, -0.062, -7.818], [-2.211, 1.521, -7.843], [-4.468, 4.912, -5.585], [-6.702, 3.188, -5.585], [-8.936, 4.912, -5.585], [-2.234, 3.188, -5.585], [-4.468, 0.0, -3.351], [-6.702, 1.464, -3.351], [-8.936, 0.0, -3.351], [-2.234, 1.464, -3.351], [-4.468, 4.912, -1.117], [-6.702, 3.188, -1.117], [-8.936, 4.912, -1.117], [-2.234, 3.188, -1.117], [-4.468, 0.0, 1.117], [-6.702, 1.464, 1.117], [-8.936, 0.0, 1.117], [-2.234, 1.464, 1.117], [-4.468, 4.912, 3.351], [-6.702, 3.188, 3.351], [-8.936, 4.912, 3.351], [-2.234, 3.188, 3.351], [-4.468, 0.0, 5.585], [-6.702, 1.464, 5.585], [-8.936, 0.0, 5.585], [-2.234, 1.464, 5.585], [-4.468, 4.945, 7.832], [-6.641, 3.17, 7.809], [-8.949, 4.838, 7.759], [-2.316, 3.178, 7.798], [-0.008, 0.082, 9.772], [-6.552, 1.388, 10.042], [-2.214, 1.709, 10.268], [-4.364, 5.868, 10.378], [-8.592, 2.159, 12.214], [-0.751, 5.256, 12.145], [-4.301, 3.836, 12.268], [-3.455, 0.604, 13.21], [-6.374, 0.312, 14.212], [-0.541, 2.333, 15.25], [-0.242, 5.535, 15.239], [-5.96, 3.452, 15.362], [-3.23, 5.31, 16.224], [-2.905, 2.206, 17.388], [-5.523, 0.693, 17.459], [-7.757, 4.933, 17.898], [-5.22, 3.975, 19.819], [-1.839, 5.62, 19.347], [-8.36, 1.852, 18.521], [-4.977, 0.956, 20.989], [-2.048, 2.702, 21.348], [-8.108, 4.852, 21.059], [-5.476, 4.088, 23.756], [-2.239, 5.887, 23.227], [-7.86, 1.297, 22.454]]}, "structure_relaxed_in_r2scan": {"lattice_angstrom": [[0.0, 6.376, 0.0], [-8.936, 0.0, 0.0], [2.524, 2.781, 42.96]], "species": ["Te", "Cd", "La", "La", "Te", "Te", "La", "Te", "Te", "Zn", "La", "La", "Te", "Cd", "Te", "Te", "Zn", "Cd", "Zn", "Te", "Zn", "Te", "Te", "Cd", "Te", "Cd", "Zn", "Te", "Zn", "Te", "Te", "Cd", "Te", "Cd", "Zn", "Te", "Zn", "Te", "Te", "Cd", "Te", "Cd", "Zn", "Te", "Zn", "Te", "Te", "Cd", "Te", "Cd", "Zn", "Te", "Te", "Zn", "La", "Te", "Cd", "La", "Te", "Te", "La", "La", "Te", "La", "La", "Te", "La", "La", "La", "La", "La", "La", "La", "La", "La"], "cartesian_positions_angstrom": [[-7.603, 4.343, -18.62], [-2.261, 1.123, -18.698], [-4.893, 6.36, -17.14], [-1.407, 4.806, -16.631], [-4.158, 3.239, -16.536], [-7.851, 0.365, -15.805], [-7.082, 3.438, -15.367], [-3.12, 0.216, -14.37], [-0.73, 3.557, -13.655], [-6.033, 5.745, -13.636], [-3.807, 3.521, -13.328], [-0.271, 0.322, -12.861], [-6.347, 1.811, -12.37], [-3.434, 0.873, -11.338], [-4.333, 4.821, -10.022], [-0.254, 4.837, -10.035], [-2.291, 2.984, -10.105], [-6.81, 3.357, -9.984], [-4.43, 0.034, -7.781], [-6.719, 1.446, -7.872], [-8.984, -0.05, -7.837], [-2.221, 1.528, -7.84], [-4.468, 4.912, -5.585], [-6.702, 3.188, -5.585], [-8.936, 4.912, -5.585], [-2.234, 3.188, -5.585], [-4.468, 0.0, -3.351], [-6.702, 1.464, -3.351], [-8.936, 0.0, -3.351], [-2.234, 1.464, -3.351], [-4.468, 4.912, -1.117], [-6.702, 3.188, -1.117], [-8.936, 4.912, -1.117], [-2.234, 3.188, -1.117], [-4.468, 0.0, 1.117], [-6.702, 1.464, 1.117], [-8.936, 0.0, 1.117], [-2.234, 1.464, 1.117], [-4.468, 4.912, 3.351], [-6.702, 3.188, 3.351], [-8.936, 4.912, 3.351], [-2.234, 3.188, 3.351], [-4.468, 0.0, 5.585], [-6.702, 1.464, 5.585], [-8.936, 0.0, 5.585], [-2.234, 1.464, 5.585], [-4.468, 4.958, 7.835], [-6.648, 3.189, 7.835], [-8.963, 4.846, 7.737], [-2.328, 3.185, 7.83], [-0.063, 0.099, 9.756], [-6.552, 1.333, 9.973], [-2.218, 1.739, 10.29], [-4.361, 5.874, 10.425], [-8.48, 2.132, 12.225], [-0.711, 5.215, 12.083], [-4.302, 3.802, 12.26], [-3.403, 0.578, 13.256], [-6.371, 0.321, 14.15], [-0.473, 2.297, 15.249], [-0.222, 5.498, 15.186], [-5.976, 3.501, 15.324], [-3.234, 5.236, 16.27], [-2.877, 2.136, 17.31], [-5.528, 0.693, 17.399], [-7.797, 4.902, 17.937], [-5.103, 4.004, 19.608], [-1.865, 5.657, 19.338], [-8.263, 1.768, 18.517], [-4.965, 0.944, 20.973], [-2.017, 2.649, 21.381], [-8.098, 4.75, 21.137], [-5.455, 3.976, 23.755], [-2.243, 5.845, 23.243], [-7.905, 1.269, 22.585]]}}], "notes_on_the_results": {"notes": ["in cell 1 the two interfaces together are rich in the semiconductor's anions, as the search could choose among a face's endings and add atoms; a real contact with fewer to draw on could have another barrier", "at electron barriers under 0.16 eV the Fermi level is inside r²SCAN's own conduction band, whose electrons may hold the barrier up", "in its cell the two crystals have mixed, so the interface isn't abrupt: the barrier there is that of the mixed layer found, and not of the contact's own crystal and face, and the interface energy includes the heat of that reaction, as far as this thin cell and short search let it go", "the search could add or remove atoms at the chemical potentials given, as if from a reservoir, and the interface energy includes what that gained; had the two crystals been their only source, with pure elements left over or the alloy's proportions shifted, the same cells would give −2.87 J/m², or less if those elements reacted in turn"]}, "run_times": ["structure search with the learned potential PET-MAD, 3 runs (75 to 110 atoms): 641 to 668 s each on 16 vCPUs (AMD EPYC).", "r²SCAN relaxation in our DFT code (75 atoms): 183 s on 16 vCPUs (AMD EPYC).", "r²SCAN single point in our DFT code (75 atoms): 766 s on 16 vCPUs (AMD EPYC)."]}